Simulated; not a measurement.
{"formula": "SiC", "space_group": "R3m", "property": "Seebeck coefficient against doping and temperature", "of": {"carriers": "holes"}, "method": {"name": "Boltzmann equation at a constant relaxation time, on HSE06's bands with spin–orbit coupling, as our own script fitted them to its levels and r²SCAN's", "program": "Our DFT code and BoltzTraP2 26.3.1", "known_error": "In our only tests with gaps over 1 eV in r²SCAN, on three oxides and TiCoSb, whose gaps reach 2.2 eV, it fell short of all 14 measured coefficients, typically by a third. Our checks add no k-points between the lines that a note describes, so a value can occasionally be off by several times what they show, above all where many bands cross near an edge, as in a supercell."}, "notes": ["Each mass is that of one parabolic band with as many holes and the same conductivity or Seebeck coefficient.", "The values without an axis are for grains of all orientations side by side.", "While one sign of carrier conducts, the coefficient depends on how the relaxation time changes with energy, and not on its length. The second set of values has scattering in proportion to the density of states, which in doped crystals missed measurements by more, nearly always falling short, and sometimes had the wrong sign.", "Doping only moves the Fermi level in the static crystal's bands, which is crude at 10²¹ per cm³. Phonon drag and polarons are left out, and whether the crystal can be so doped or so heated isn't calculated.", "The remaining notes are on the crystal's structure and ground state.", "The gap in r²SCAN is typically 20 to 30% too narrow, by our tests."], "caution": "Some of these results are doubtful; see the notes after them.", "structure": {"cell": {"a": 3.079, "c": 52.864}, "sites": [["Si", "3a", 0, 0, 0], ["Si", "3a", 0, 0, 0.0953], ["Si", "3a", 0, 0, 0.2381], ["Si", "3a", 0, 0, 0.381], ["Si", "3a", 0, 0, 0.5238], ["Si", "3a", 0, 0, 0.6191], ["Si", "3a", 0, 0, 0.8095], ["C", "3a", 0, 0, 0.0357], ["C", "3a", 0, 0, 0.131], ["C", "3a", 0, 0, 0.2739], ["C", "3a", 0, 0, 0.4168], ["C", "3a", 0, 0, 0.5595], ["C", "3a", 0, 0, 0.6548], ["C", "3a", 0, 0, 0.8453]], "relaxed_in": "r²SCAN", "starting_structure": "a calculated one from the Materials Project"}, "values": {"net_doping_per_cm3": [1e+18, 1e+19, 1e+20, 1e+21], "seebeck_coefficient_microvolt_per_K": {"300 K": [602, 405, 213, 65], "600 K": [690, 492, 296, 122], "900 K": [743, 545, 348, 165]}, "seebeck_coefficient_with_scattering_by_density_of_states_microvolt_per_K": {"300 K": [551, 355, 169, 42], "600 K": [642, 444, 250, 90], "900 K": [697, 499, 303, 128]}, "seebeck_coefficient_by_axis_microvolt_per_K": {"a": {"300 K": [602, 404, 212, 69], "600 K": [692, 494, 298, 126], "900 K": [746, 548, 351, 168]}, "c": {"300 K": [604, 406, 214, 57], "600 K": [686, 488, 291, 114], "900 K": [735, 537, 340, 156]}}, "conductivity_over_relaxation_time_1e18_per_ohm_m_s": {"300 K": [0.023, 0.23, 2.3, 22], "600 K": [0.023, 0.23, 2.3, 22], "900 K": [0.022, 0.22, 2.2, 21]}, "conductivity_over_relaxation_time_by_axis_1e18_per_ohm_m_s": {"a": {"300 K": [0.025, 0.25, 2.5, 24], "600 K": [0.024, 0.24, 2.4, 24], "900 K": [0.024, 0.24, 2.4, 24]}, "c": {"300 K": [0.02, 0.2, 2.1, 19], "600 K": [0.02, 0.2, 2.0, 18], "900 K": [0.019, 0.19, 1.9, 17]}}, "fermi_level_below_the_valence_band_top_eV": {"300 K": [-0.11, -0.05, 0.02, 0.16], "600 K": [-0.28, -0.16, -0.04, 0.14], "900 K": [-0.47, -0.29, -0.11, 0.12]}, "conductivity_mass_in_electron_masses": {"300 K": [1.2, 1.2, 1.2, 1.3], "600 K": [1.2, 1.2, 1.2, 1.3], "900 K": [1.3, 1.3, 1.3, 1.3]}, "seebeck_mass_in_electron_masses": {"300 K": [2.3, 2.3, 2.3, 2.2], "600 K": [2.3, 2.3, 2.3, 2.3], "900 K": [2.3, 2.3, 2.3, 2.3]}, "highest_power_factor_over_relaxation_time_1e10_W_per_m_K2_s": {"300 K": 12, "600 K": 33, "900 K": 58}, "doping_at_that_power_factor_per_cm3": {"300 K": 3e+20, "600 K": 9e+20, "900 K": 1e+21}, "seebeck_coefficient_at_that_power_factor_microvolt_per_K": {"300 K": 136, "600 K": 132, "900 K": 165}, "gap_of_these_bands_eV": 2.73}, "ground_state": {"method": "r²SCAN", "program": "our DFT code", "energy_above_hull_meV_per_atom": 0, "magnetic_order": "none"}, "notes_on_the_results": {"notes": ["The bands are r²SCAN's, corrected by a fit to HSE06's own levels at 54 k-points. Near the edges the fit misses a point that is left out of it by about 1 meV, on average.", "The bands have a gap of 2.73 eV, against a gap of 2.21 eV in r²SCAN with spin–orbit coupling.", "The sums count the calculated bands' states within 1.2 eV of the band edges, with BoltzTraP2's limit on the Fermi function's argument (fd._FD_XMAX) set to 60. For the second set, our script finds the mean squared velocity at each energy in bins of 0.005 meV, on up to eight randomly shifted k-meshes.", "BoltzTraP2 interpolated the bands from 1,378 k-points that symmetry leaves distinct, and misses further points near the edges by about 1 meV. The crystal's lattice planes lie up to 17.6 Å apart, so each k-point near a band edge was put on a line of 16 across the zone, at right angles to those planes. As a check, the sums were repeated with lines of half as many, and with a Fourier series that is smoother from one line to the next, each time with other random shifts. That changes the given tables of Seebeck coefficients and conductivities by 4% or less, with a coefficient's size taken as at least 86 μV/K and at most 500.", "The highest power factor is sought among the dopings of 10¹⁷ to 10²¹ per cm³ that give the coefficient the carriers' own sign, and leave the Fermi level within 0.5 eV of the gap. At 900 K it is still rising at one of those limits.", "The remaining notes are on the crystal's structure and ground state.", "Another structure of this formula is level with the crystal within the error of its estimate. The estimate rests on a stored DFT result in VASP's r²SCAN, shifted by a fit to the scale of our DFT code's r²SCAN. Only the shift depends on a structure that a learned potential relaxed."]}, "run_times": {"this_property": ["Our DFT code, r²SCAN+SOC single point with band energies, 10 runs (14 atoms, 64 k-points): from 8 s (bands at 8 k-points) to 38 s (bands at 192 k-points) on 16 vCPUs, summing to 4.1 min.", "Gaussian-process model of a hybrid's correction to the bands, 3 runs: 1 s each on 4 vCPUs (AMD EPYC), summing to 3 s.", "Our DFT code, HSE06+SOC single point with band energies, 2 runs (14 atoms, 49 k-points, light settings): 92 s (bands at 20 k-points) and 2.0 min (bands at 26 k-points) on 16 vCPUs (AMD EPYC).", "BoltzTraP2, band interpolation and Boltzmann transport, 3 runs (14 atoms, 36 bands): from 22 s (706 irreducible k-points) to 95 s (1,378 irreducible k-points) on 4 vCPUs (AMD EPYC), summing to 2.9 min.", "Together these used 2.2 vCPU-hours."]}}